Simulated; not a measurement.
{"material": "amorphous SiO₂/largely crystalline HfO₂ with an oxide layer of Th, at 10.9×10¹⁴ cations/cm²", "family": "thinner and thicker dipole layers between amorphous silica and largely crystalline hafnia", "design": {"dopant": "Th", "codopant": null, "share": 50, "cations": 12}, "added_cations_1e14_per_cm2": {"Th": 10.88}, "method": "Learned potentials made this structure. NEP89 quenched the two films, and PET-MAD relaxed them, and then, with every mass set to 25 u, melted the middle of the stack at 5000 K, held it at 3200 K for 4.5 ps, cooled it to 1400 K in 9 ps and then to 100 K, and relaxed it. r²SCAN at 500 eV (PAW, Γ point, dipole correction) then relaxed it for up to 12 steps, towards 0.12 eV/Å. Atoms tagged 0 stayed where the potentials put them, and those tagged 2 moved as one body. The undoped stacks' and crystalline oxides' values were calculated beforehand in the DFT code, with the same PAW files. A threshold shift is the vacuum step of a blank, which is the same stack with a layer of HfO₂, less this stack's. The blank's layer has as many cations as this one. What HSE06 adds to the blank is taken from a blank with eight. No cell was tested for whether bonds still join the silica to the hafnia.", "check_against_measurements": "At this dose the method failed its check. With La, Al and Y, mean shifts from the blank were 0.37 V off, where predicting no shift gives 0.29, though the three came out in the measured order. From the stack with no layer, which wasn't the check's zero, they were 0.20 V off. The measured values were interpolated or scaled from other doses, and the other elements and quantities are unchecked at this one. No measured shift was compared for Th.", "limits": "There is no silicon channel, gate metal or fixed charge, and the layer was put at the interface by hand. The potentials have no explicit long-range electrostatics. PET-MAD's energies favour large dipoles more than r²SCAN's do, so it probably exaggerates differences between layers. The slab's free faces can set its gap. The melt's height is fixed by an assumed volume for each oxide, which the added thickness mostly repeats.", "note": "This is one small glass. Its step scatters from glass to glass by 0.6 to 1.2 V, depending on the layer, so only the mean of many is a prediction. A state's shares are as the DFT code divides it among the atoms, and another division would give other shares.", "zero_of_the_shifts": "The blank only adds HfO₂ to HfO₂, which should shift nothing, yet its vacuum step lies 0.41 ± 0.05 V from that of the stack with no layer, for an unknown cause. So the zero of these shifts is unsure by about that much, and those from the blank were mostly more negative than the measured ones.", "threshold_shift_of_all_cells_V": {"mean": -0.515, "standard_error": 0.069, "cells": 127, "mean_from_the_stack_with_no_layer": -0.105}, "r2SCAN": {"vacuum_step_hafnia_less_silica_eV": -1.628, "slab_gap_eV": 3.775, "highest_filled_state_shares": {"Si": 0.02, "O": 0.95, "Hf": 0.0, "Th": 0.03}, "lowest_empty_state_shares": {"Si": 0.0, "O": 0.4, "Hf": 0.41, "Th": 0.19}, "threshold_shift_V": 0.313, "largest_force_left_eV_per_angstrom": 1.502, "dopants": {"Th": {"effective_coordination_number": 5.79, "oxygen_bond_angstrom": 2.359, "share_of_its_oxygens_on_Si": 0.4, "share_of_its_oxygens_on_Hf": 0.5}}, "Si_O_Si_bridges": 38, "oxygens_on_one_Si": 20, "O_O_bonds": 0}, "structure_from_the_learned_potentials": {"cell_angstrom": [10.5, 10.5, 31.0], "elements": "Si Si Si Si O Si O O O O O O O O Si O Si O O O O Si Si O Si O Si Si O Si O Si O O Si O O Si Si O Si O O O Si O Si O O O O O O O O Si O O O Si O O O O O O Si O O O Si O O O O Hf Hf Hf O O Hf O Hf O Hf O O Hf O O Hf Hf O O Hf Hf O O Hf Hf O O O O Hf O O Hf O Hf O O Hf O O O O O O O Hf O O O O Hf Hf O O O O O Hf Hf O O O O O O O O Hf Hf O Th O O O O O O Th Th Th Th O Th Th O Th O O O O O Th Th O O O O O Th Th O O O O O", "tags": "101101010100101010011001100100000010100100011100110111110010110101011110122222222111122111122121111111221112212121212212111211212211122212122222111111111111111111111111111111111111", "positions_angstrom": [[8.681, 1.281, 15.959], [0.029, 0.477, 6.076], [0.54, 1.488, 12.192], [1.906, 0.538, 9.704], [0.359, 4.674, 5.437], [8.454, 3.238, 11.344], [9.82, 3.483, 7.459], [1.373, 1.779, 13.558], [0.684, 6.24, 7.647], [2.483, 1.347, 16.339], [0.181, 1.954, 5.425], [3.672, 9.9, 7.728], [0.522, 5.055, 9.975], [10.15, 7.222, 5.448], [4.466, 3.996, 9.346], [7.643, 7.976, 5.526], [10.303, 6.177, 9.025], [6.54, 6.491, 7.324], [8.519, 3.264, 5.156], [7.094, 2.546, 11.915], [2.184, 8.517, 13.014], [5.299, 6.483, 8.336], [2.772, 0.63, 7.127], [3.205, 10.082, 10.117], [7.148, 9.541, 10.498], [7.267, 3.893, 7.378], [9.726, 9.904, 8.597], [5.508, 2.939, 11.861], [4.418, 3.445, 7.827], [9.18, 8.419, 5.952], [9.658, 9.838, 5.277], [4.358, 3.107, 6.257], [4.987, 6.878, 5.245], [2.139, 1.494, 8.355], [1.8, 5.127, 16.921], [1.559, 10.446, 6.284], [4.627, 7.613, 12.168], [0.732, 6.16, 6.016], [6.57, 6.749, 5.736], [4.832, 7.876, 9.077], [3.713, 6.039, 5.908], [9.44, 8.628, 7.571], [3.912, 6.239, 7.512], [5.863, 10.05, 9.575], [4.412, 9.453, 9.139], [7.198, 5.074, 14.422], [8.556, 4.02, 8.333], [9.779, 0.637, 7.521], [8.49, 2.794, 15.355], [10.231, 7.484, 9.966], [2.232, 6.563, 5.515], [1.509, 1.559, 10.879], [5.489, 5.299, 9.425], [2.141, 6.647, 11.35], [8.441, 3.194, 9.724], [1.864, 5.063, 10.866], [7.074, 5.351, 5.085], [8.817, 5.601, 8.656], [9.738, 2.482, 12.041], [9.993, 3.36, 5.848], [8.477, 4.722, 11.993], [5.184, 4.44, 12.416], [3.708, 4.437, 5.56], [0.661, 9.99, 9.409], [3.584, 1.677, 6.168], [1.319, 4.656, 15.453], [7.146, 3.866, 5.754], [3.054, 4.5, 9.928], [1.658, 4.229, 12.218], [8.537, 9.997, 9.701], [3.131, 7.229, 12.613], [5.812, 2.971, 5.523], [1.971, 2.944, 20.296], [0.796, 6.612, 25.862], [7.799, 6.612, 25.855], [4.298, 10.493, 24.384], [6.048, 2.658, 25.485], [7.798, 10.495, 24.386], [6.048, 4.128, 24.092], [9.55, 6.657, 23.899], [9.547, 2.657, 25.491], [10.416, 8.863, 14.448], [4.424, 0.85, 16.826], [10.072, 2.834, 19.082], [7.225, 9.861, 18.515], [6.049, 6.656, 23.899], [9.549, 4.129, 24.101], [3.762, 2.909, 19.373], [5.665, 1.715, 15.438], [8.994, 0.398, 19.719], [8.451, 6.042, 17.999], [7.799, 5.243, 24.382], [7.794, 3.805, 25.912], [0.73, 5.322, 22.137], [0.798, 5.245, 24.387], [8.113, 2.365, 19.259], [4.551, 10.411, 22.046], [6.182, 6.448, 20.512], [0.835, 4.38, 19.57], [2.517, 9.473, 21.239], [3.143, 8.536, 19.383], [1.343, 9.414, 17.109], [2.545, 1.409, 23.902], [2.547, 9.381, 24.101], [9.623, 10.029, 21.378], [0.896, 10.408, 22.26], [9.011, 6.054, 16.107], [0.796, 10.495, 24.388], [6.05, 1.405, 23.902], [5.925, 4.587, 21.241], [2.544, 6.66, 23.904], [4.283, 4.35, 15.687], [4.298, 5.244, 24.383], [4.749, 2.747, 21.161], [4.3, 6.61, 25.857], [7.781, 4.089, 18.233], [9.547, 9.38, 24.096], [4.299, 3.803, 25.91], [3.864, 7.926, 21.781], [6.049, 9.378, 24.095], [6.04, 1.291, 21.637], [7.666, 10.454, 22.203], [7.777, 5.459, 22.244], [0.797, 1.363, 25.862], [4.849, 4.691, 19.457], [9.474, 6.368, 21.77], [2.548, 2.657, 25.488], [8.816, 8.205, 21.329], [7.796, 9.054, 25.912], [0.795, 9.055, 25.913], [3.29, 0.979, 18.794], [2.286, 5.876, 19.88], [2.566, 6.324, 21.808], [2.547, 7.908, 25.489], [4.299, 9.052, 25.912], [0.798, 3.805, 25.915], [9.588, 5.776, 19.851], [7.798, 1.362, 25.861], [4.303, 5.265, 22.267], [4.297, 1.361, 25.857], [2.548, 4.13, 24.099], [9.547, 1.408, 23.905], [6.048, 7.906, 25.485], [9.547, 7.906, 25.485], [10.243, 0.922, 16.207], [1.212, 7.846, 18.627], [3.186, 6.071, 13.715], [0.057, 10.433, 12.285], [3.978, 10.162, 15.009], [2.19, 3.863, 17.959], [6.979, 10.292, 11.921], [2.758, 6.442, 17.237], [4.756, 6.871, 18.678], [6.155, 8.239, 21.854], [5.866, 0.047, 13.784], [1.674, 10.278, 14.826], [9.117, 6.885, 13.353], [6.585, 6.503, 12.469], [9.336, 4.686, 14.211], [6.51, 0.923, 19.723], [0.076, 8.256, 12.015], [7.927, 1.256, 17.452], [0.908, 9.881, 19.836], [5.058, 2.558, 17.791], [8.494, 8.208, 17.898], [4.678, 1.932, 12.817], [6.276, 3.813, 16.238], [1.087, 1.052, 18.179], [5.06, 2.84, 10.292], [6.714, 8.229, 14.062], [7.966, 0.087, 15.094], [5.744, 9.838, 17.247], [0.435, 5.596, 17.808], [8.542, 8.228, 15.269], [3.109, 3.872, 13.923], [6.496, 6.261, 17.47], [7.304, 7.959, 10.886], [1.253, 7.874, 21.385], [6.096, 8.761, 19.711], [7.319, 2.997, 21.047]]}, "structure_after_r2SCAN": {"cell_angstrom": [10.5, 10.5, 31.0], "elements": "Si Si Si Si O Si O O O O O O O O Si O Si O O O O Si Si O Si O Si Si O Si O Si O O Si O O Si Si O Si O O O Si O Si O O O O O O O O Si O O O Si O O O O O O Si O O O Si O O O O Hf Hf Hf O O Hf O Hf O Hf O O Hf O O Hf Hf O O Hf Hf O O Hf Hf O O O O Hf O O Hf O Hf O O Hf O O O O O O O Hf O O O O Hf Hf O O O O O Hf Hf O O O O O O O O Hf Hf O Th O O O O O O Th Th Th Th O Th Th O Th O O O O O Th Th O O O O O Th Th O O O O O", "tags": "101101010100101010011001100100000010100100011100110111110010110101011110122222222111122111122121111111221112212121212212111211212211122212122222111111111111111111111111111111111111", "positions_angstrom": [[8.835, 1.321, 15.666], [0.029, 0.477, 6.076], [0.611, 1.549, 12.172], [1.912, 0.54, 9.693], [0.359, 4.674, 5.437], [8.494, 3.22, 11.31], [9.82, 3.483, 7.459], [1.506, 1.899, 13.483], [0.684, 6.24, 7.647], [2.675, 1.284, 16.335], [0.181, 1.954, 5.425], [3.672, 9.9, 7.728], [0.561, 5.03, 9.888], [10.15, 7.222, 5.448], [4.497, 3.964, 9.351], [7.643, 7.976, 5.526], [10.303, 6.175, 9.006], [6.54, 6.491, 7.324], [8.519, 3.264, 5.156], [7.178, 2.487, 11.923], [2.253, 8.514, 12.901], [5.299, 6.483, 8.336], [2.772, 0.63, 7.127], [3.207, 10.084, 10.114], [7.153, 9.479, 10.382], [7.267, 3.893, 7.378], [9.726, 9.904, 8.597], [5.597, 2.852, 11.766], [4.418, 3.445, 7.827], [9.18, 8.419, 5.952], [9.658, 9.838, 5.277], [4.358, 3.107, 6.257], [4.987, 6.878, 5.245], [2.139, 1.494, 8.355], [2.207, 5.121, 16.641], [1.559, 10.446, 6.284], [4.698, 7.698, 12.008], [0.732, 6.16, 6.016], [6.57, 6.749, 5.736], [4.799, 7.863, 9.068], [3.713, 6.039, 5.908], [9.44, 8.628, 7.571], [3.912, 6.239, 7.512], [5.87, 10.031, 9.485], [4.401, 9.439, 9.126], [7.33, 5.132, 14.297], [8.556, 4.02, 8.333], [9.779, 0.637, 7.521], [8.594, 2.813, 15.04], [10.248, 7.484, 9.926], [2.232, 6.563, 5.515], [1.538, 1.604, 10.837], [5.474, 5.301, 9.431], [2.21, 6.682, 11.193], [8.443, 3.155, 9.696], [1.852, 5.092, 10.831], [7.074, 5.351, 5.085], [8.817, 5.601, 8.656], [9.794, 2.508, 12.017], [9.993, 3.36, 5.848], [8.507, 4.723, 11.889], [5.268, 4.357, 12.305], [3.708, 4.437, 5.56], [0.656, 9.996, 9.428], [3.584, 1.677, 6.168], [1.561, 4.605, 15.239], [7.146, 3.866, 5.754], [3.102, 4.373, 10.077], [1.471, 4.415, 12.241], [8.536, 10.006, 9.657], [3.219, 7.261, 12.446], [5.812, 2.971, 5.523], [2.215, 3.048, 20.04], [1.326, 6.75, 25.391], [8.329, 6.749, 25.384], [4.829, 10.63, 23.913], [6.578, 2.795, 25.014], [8.328, 10.632, 23.915], [6.578, 4.266, 23.621], [10.08, 6.794, 23.428], [10.077, 2.794, 25.02], [10.505, 8.79, 14.364], [4.636, 0.763, 16.552], [10.372, 3.067, 18.656], [7.483, 9.99, 18.178], [6.579, 6.793, 23.428], [10.079, 4.266, 23.63], [4.027, 3.01, 19.178], [5.807, 1.653, 15.238], [9.471, 0.623, 19.325], [8.319, 6.18, 17.944], [8.329, 5.38, 23.91], [8.324, 3.942, 25.441], [1.23, 5.442, 21.671], [1.328, 5.382, 23.916], [8.466, 2.482, 18.952], [4.96, 10.607, 21.661], [7.057, 6.441, 19.562], [1.182, 4.539, 19.296], [3.116, 9.891, 20.481], [3.423, 8.671, 18.731], [1.346, 9.441, 16.794], [3.075, 1.546, 23.431], [3.077, 9.518, 23.63], [10.144, 10.176, 20.968], [1.447, 10.552, 21.777], [9.172, 6.04, 16.109], [1.326, 10.632, 23.916], [6.58, 1.543, 23.43], [6.42, 4.721, 20.62], [3.074, 6.797, 23.432], [4.386, 4.24, 15.462], [4.828, 5.381, 23.912], [5.216, 2.945, 20.828], [4.83, 6.747, 25.386], [7.816, 4.184, 18.053], [10.077, 9.517, 23.624], [4.829, 3.94, 25.439], [4.361, 8.14, 21.05], [6.579, 9.515, 23.624], [6.476, 1.412, 21.301], [8.153, 10.615, 21.772], [8.237, 5.77, 21.786], [1.328, 1.5, 25.391], [5.14, 4.776, 19.02], [10.019, 6.594, 21.335], [3.078, 2.794, 25.016], [9.231, 8.378, 20.913], [8.327, 9.191, 25.441], [1.325, 9.192, 25.442], [3.469, 0.856, 19.17], [2.766, 5.985, 19.468], [3.03, 6.624, 21.324], [3.077, 8.045, 25.018], [4.829, 9.189, 25.44], [1.328, 3.943, 25.444], [9.962, 5.943, 19.467], [8.328, 1.5, 25.39], [4.994, 5.648, 21.735], [4.827, 1.498, 25.385], [3.078, 4.267, 23.627], [10.077, 1.546, 23.434], [6.578, 8.043, 25.014], [10.077, 8.044, 25.014], [10.408, 1.071, 15.972], [1.402, 7.858, 18.304], [3.332, 6.067, 13.497], [0.191, 10.494, 12.373], [4.062, 10.11, 14.845], [2.565, 3.885, 17.715], [7.058, 10.264, 11.775], [3.169, 6.458, 16.814], [4.93, 7.019, 18.188], [6.675, 8.113, 21.376], [5.966, -0.048, 13.615], [1.724, 10.248, 14.66], [9.255, 6.86, 13.213], [6.614, 6.452, 12.357], [9.525, 4.734, 14.061], [6.915, 1.054, 19.394], [0.112, 8.282, 11.955], [8.089, 1.388, 17.152], [1.141, 9.935, 19.423], [5.147, 2.419, 17.606], [8.634, 8.336, 17.649], [4.719, 1.835, 12.659], [6.398, 3.818, 16.009], [1.194, 1.177, 17.985], [5.202, 2.779, 10.186], [6.797, 8.207, 13.884], [8.154, 0.051, 14.897], [5.975, 9.778, 16.966], [0.925, 5.676, 17.526], [8.591, 8.142, 15.17], [3.195, 3.838, 13.679], [6.578, 6.372, 16.859], [7.293, 7.896, 10.722], [1.596, 7.956, 20.845], [6.409, 8.934, 19.44], [7.783, 3.12, 20.756]]}, "run_times": ["melt and quench of 2 cells with the learned potential PET-MAD, 64 runs (180 atoms): 2,198 to 5,347 s each on 4 vCPUs (AMD EPYC, Intel Xeon).", "r²SCAN relaxation, 127 runs (180 atoms): 214 to 1,680 s each on 16 vCPUs (AMD EPYC, Intel Xeon).", "HSE06 single point, 4 runs (180 atoms): 546 to 1,137 s each on 16 vCPUs (AMD EPYC, Intel Xeon)."]}